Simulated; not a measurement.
{"formula": "W3NiIr4", "space_group": "I4/mmm", "property": "plasma frequency and Fermi velocity", "method": {"name": "r²SCAN", "program": "The DFT code and BoltzTraP2 26.3.1", "known_error": "In our tests on 28 metals, its plasma frequencies missed the measured ones by 13% in the median and were mostly too high, most of all in the magnets Fe and FeSn, at 1.7 and 2.6 times the measured."}, "notes": ["BoltzTraP2 interpolated the bands from 1066 irreducible k-points. The sums over the Fermi surface are at 300 K, without spin–orbit coupling. The plasma frequency is Drude's, unscreened. All electrons are taken to have one mean free path λ, which isn't calculated. Correlations that make electrons heavier are left out."], "structure": {"cell": {"a": 3.891, "c": 15.113}, "sites": [["W", "2a", 0, 0, 0], ["W", "4e", 0, 0, 0.2544], ["Ni", "2b", 0, 0, 0.5], ["Ir", "8g", 0, 0.5, 0.1215]], "relaxed_in": "r²SCAN", "starting_structure": "a calculated one from the Alexandria database"}, "values": {"plasma_frequency_eV": 4.14, "rms_fermi_velocity_1e5_m_per_s": 4.25, "resistivity_times_mean_free_path_1e-16_ohm_m2": 13.5, "lowest_plasma_frequency_eV": 2.76, "highest_plasma_frequency_eV": 4.69, "resistivity_times_mean_free_path_along_best_axis_1e-16_ohm_m2": 10.9, "resistivity_times_mean_free_path_along_worst_axis_1e-16_ohm_m2": 25.7}, "ground_state": {"method": "r²SCAN", "program": "dft", "energy_above_hull_meV_per_atom": 54, "magnetic_order": "none"}, "notes_on_the_results": {"notes": ["The plasma frequency is 4.69 eV in the ab plane and 2.76 along c, with a root mean square of 4.14. On their own k-mesh, these sums have 0.52 states per eV and atom at the Fermi level.", "The resistivity times λ is 10.9 × 10⁻¹⁶ Ω m² in the ab plane and 25.7 along c, with a harmonic mean of 13.5."]}, "run_times": {"this_property": ["r²SCAN single point with band energies, 2 runs (8 atoms, 400 k-points): 14 s (bands at 72 k-points) and 18 s (bands at 161 k-points) on 4 vCPUs.", "r²SCAN single point with band energies, 5 runs (8 atoms, 400 k-points): from 10 s (bands at 320 k-points) to 28 s (bands at 1,066 k-points) on 16 vCPUs, summing to 72 s.", "BoltzTraP2, band interpolation and Boltzmann transport, 4 runs (8 atoms): from 6 s (10 bands, 456 irreducible k-points) to 16 s (10 bands, 1,066 irreducible k-points) on 4 vCPUs (AMD EPYC), summing to 36 s.", "Together these used 24 vCPU-minutes."]}}